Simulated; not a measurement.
{"formula": "BiAlSe3", "space_group": "Ama2", "property": "band gap", "method": {"name": "HSE06, without phonons or spin–orbit coupling, but for the values that name the coupling", "program": "dft", "known_error": "In our tests on 56 compounds of Tl, Pb or Bi, HSE06 without spin–orbit coupling missed the measured gap by 0.5 eV on average, and was usually too wide."}, "notes": ["HSE06's band edges were sought on its k-mesh, at points where the ground state's bands lie at or near their edges, and where its own levels pointed to a narrower gap. So a place that symmetry doesn't fix is usually taken from those bands, and is only rough.", "The change that spin–orbit coupling makes to the gap is from HSE06 made self-consistent with it.", "In our tests on 16 gaps under 4 eV, HSE06 with the coupling was 0.2 eV narrower than measured on average, and it can be 1 eV narrower in an ionic crystal.", "Coordinates of k are in the reciprocal axes of the conventional cell."], "structure": {"cell": {"a": 4.016, "b": 22.27, "c": 6.526}, "sites": [["Bi", "4b", 0.25, 0.1628, 0], ["Al", "4b", 0.25, 0.3827, 0.0562], ["Se", "4b", 0.25, 0.0699, 0.7061], ["Se", "4b", 0.25, 0.286, 0.2143], ["Se", "4b", 0.25, 0.4079, 0.7059]], "relaxed_in": "r²SCAN+rVV10", "starting_structure": "a calculated one from the Alexandria database"}, "values": {"band_gap_eV": 2.22, "gap_type": "indirect", "valence_top_at": "near k = (0.18, 0, 0)", "conduction_bottom_at": "zone-boundary point k = (0, 1, 0)", "least_direct_gap_eV": 2.48, "least_direct_gap_at": "zone-boundary point k = (0, 1, 0)", "band_gap_with_spin_orbit_eV": 1.58, "least_direct_gap_with_spin_orbit_eV": 1.85}, "ground_state": {"method": "r²SCAN+rVV10", "program": "dft", "energy_above_hull_meV_per_atom": 32, "band_gap_eV": 1.92, "band_gap_with_spin_orbit_eV": 1.32, "magnetic_order": "none"}, "run_times": {"this_property": ["HSE06 single point with band energies, 2 runs (10 atoms): 26 s (12 k-points, bands at 3 k-points) and 34 s (36 k-points, bands at 4 k-points) on 16 vCPUs (AMD EPYC).", "HSE06+SOC single point with band energies (10 atoms, 12 k-points, bands at 3 k-points): 2.9 min on 16 vCPUs (AMD EPYC).", "Together these used 62 vCPU-minutes."]}}